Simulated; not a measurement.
{"formula": "C17H10BrNO4", "space_group": "P2_1", "property": "refractive index and optical absorption", "method": {"name": "r²SCAN+rVV10 by independent particles, moved to HSE06's gap, without excitons, local fields, phonons or spin–orbit coupling", "program": "dft", "known_error": "In our tests on three crystals of molecules or rare-gas atoms the refractive index was 6 to 9% too high, partly because their relaxed cells are denser than the measured ones."}, "notes": ["Local fields, which are strong in a molecule or a molecular ion, would lower the index most along its bonds, and can halve the birefringence, though they hardly changed a carbonate's.", "The onsets rest on HSE06's gap, which is too narrow in such crystals, and leave out excitons, which lower a real edge and so take back much of that error, or reverse it. In our two tests, that gap lay 0.3 and 0.4 eV above the measured edge of absorption.", "Coordinates of k are in the reciprocal axes of the conventional cell.", "The remaining notes are on the crystal's structure and ground state.", "In a crystal of molecules, the gap in r²SCAN+rVV10 was typically 35 to 45% narrower than by G₀W₀ in our tests."], "values": {"refractive_index_at_long_wavelengths": 1.83, "electronic_permittivity": 3.35, "refractive_index_at_589_nm": 1.89, "refractive_index_at_589_nm_by_polarisation": {"at 26° from a": 1.82, "along b": 1.88, "at 29° from c": 1.98}, "birefringence_at_long_wavelengths": 0.127, "birefringence_at_589_nm": 0.155, "abbe_number": 17, "onset_of_direct_absorption_at_1_per_μm_eV": 3.57, "onset_above_band_gap_eV": 0.06, "onset_of_direct_absorption_at_10_per_μm_eV": 3.6, "direct_absorption_at_589_nm_per_μm": 0, "efficiency_of_an_ideal_solar_cell_0.5_μm_thick_by_direct_absorption_percent": 1.0}, "structure": {"cell": {"a": 9.054, "b": 5.403, "c": 14.563, "beta": 93.31}, "sites": [["C", "2a", 0.0142, 0, 0.3313], ["C", "2a", 0.0502, 0.4406, 0.428], ["C", "2a", 0.0846, 0.8864, 0.618], ["C", "2a", 0.1036, 0.6669, 0.6676], ["C", "2a", 0.1358, 0.0306, 0.0156], ["C", "2a", 0.1491, 0.0507, 0.3776], ["C", "2a", 0.1473, 0.9506, 0.1065], ["C", "2a", 0.1656, 0.2729, 0.4245], ["C", "2a", 0.2081, 0.9323, 0.8511], ["C", "2a", 0.2026, 0.8878, 0.9506], ["C", "2a", 0.2233, 0.7328, 0.1314], ["C", "2a", 0.2432, 0.5984, 0.7193], ["C", "2a", 0.2795, 0.671, 0.9754], ["C", "2a", 0.2921, 0.7205, 0.8135], ["C", "2a", 0.2908, 0.5909, 0.066], ["C", "2a", 0.3423, 0.5593, 0.8936], ["C", "2a", 0.3762, 0.7517, 0.7279], ["H", "2a", -0.0008, 0.8279, 0.2938], ["H", "2a", 0.0645, 0.6107, 0.4665], ["H", "2a", 0.0774, 0.1989, 0.9956], ["H", "2a", 0.0984, 0.0592, 0.1594], ["H", "2a", 0.1745, 1.0178, 0.6143], ["H", "2a", 0.2397, 0.9202, 0.3763], ["H", "2a", 0.2321, 0.676, 0.2028], ["H", "2a", 0.2655, 0.4012, 0.7237], ["H", "2a", 0.3519, 0.4248, 0.0855], ["H", "2a", 0.384, 0.9384, 0.7012], ["O", "2a", 0.1535, 0.1044, 0.8074], ["O", "2a", 0.3718, 0.2478, 0.2412], ["O", "2a", 0.419, 0.3758, 0.8906], ["O", "2a", 0.4704, 0.9159, 0.3016], ["N", "2a", 0.4771, 0.1259, 0.2717], ["Br", "2a", 0.3499, 0.3505, 0.4873]], "relaxed_in": "r²SCAN+rVV10", "starting_structure": "a measured one from the Crystallography Open Database"}, "ground_state": {"method": "r²SCAN+rVV10", "program": "dft", "energy_above_hull_meV_per_atom": 397, "magnetic_order": "none"}, "notes_on_the_results": {"notes": ["Every transition is moved up by 0.91 eV, which makes the least direct gap 3.57 eV, as in HSE06. The band gap in HSE06 is 3.50 eV, and without phonons nothing is absorbed between the two.", "The transition across r²SCAN+rVV10's least direct gap, at a point near k = (0.48, 0.36, 0.05), is forbidden or nearly so: its Kane energy 2|p|²/m is under 0.01 eV. The first transition at that point whose mean Kane energy is 1 eV or more lies 0.97 eV higher. But absorption is strong just above that gap, so the transition across the least direct gap doesn't describe the edge.", "The polarisations' onsets lie close together: their spread, from where one reaches 1 per μm to where all do, is 0.04 eV.", "Up to 11 eV, the mean ε₂, smoothed by 0.1 eV, has 5 peaks, of which the lowest in energy and the most prominent are 3.9 at 4.6 eV, 4.5 at 5.5 eV, 1.6 at 7.7 eV and 2.4 at 9.4 eV.", "The remaining notes are on the crystal's structure and ground state.", "Its volume ends 5% smaller than in the measured structure from which it began. The calculation leaves out thermal and zero-point expansion."]}, "run_times": {"this_property": ["HSE06 single point with band energies (66 atoms, 18 k-points, bands at 9 k-points): 2.8 min on 32 vCPUs (Intel Xeon).", "r²SCAN+rVV10 single point with independent-particle optics (66 atoms, 24 k-points, 12-point k-mesh for the optics, 281 bands, k·p interpolation between the k-points): 1.9 min on 16 vCPUs (Intel Xeon).", "r²SCAN+rVV10 single point with independent-particle optics (66 atoms, 24 k-points, 1 k-point for the optics, 95 empty bands): 58 s on 16 vCPUs (Intel Xeon).", "Together these used 2.2 vCPU-hours."]}}